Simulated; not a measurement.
{"material": "anatase TiO₂ with 1 Mg for Ti and 2 Ta for Ti in 8 formula units, in the lowest arrangement found, stress-free", "wanted": "its permittivity, soft modes and gap, as a capacitor's dielectric", "series": ["anatase TiO₂ with 1 Mg for Ti in 8 formula units, made neutral, in the lowest arrangement found, stress-free: what makes it neutral changes", "anatase TiO₂ with 1 Mg for Ti and 2 M for Ti in 8 formula units, in the lowest arrangement found, stress-free: M changes", "anatase TiO₂ with n times 1 Mg for Ti and 2 Ta for Ti, in the lowest arrangement found, stress-free: the share changes", "anatase TiO₂ with 1 M for Ti and 2 Ta for Ti in 8 formula units, in the lowest arrangement found, stress-free: M changes"], "method": "Plane-wave PAW DFT in VASP 6.6.1 (a patched build, r10), at 0 K and without spin, in a neutral periodic cell, Ti₅MgTa₂O₁₆. It has a cutoff of 600 eV, mostly the GW potentials, a correction for Pulay stress, and 8 k-points, moved a quarter of a step off Γ. The learned potential PET-MAD relaxed all 6 distinct arrangements of the added and missing atoms. It then searched for distortions from 190 shaken starts, and PBEsol relaxed its lowest 3 minima and went on from the lowest. The arrangements had two searches, of which the second and longer favoured symmetric ones, and replaced the first only if PBEsol put it 3 meV per formula unit lower. As the cell repeats, its added Ta and Mg atoms form endless sheets of sites under 4 Å apart. Each functional relaxed the atoms and the lattice itself, and went on downhill wherever a vibration at Γ was unstable, alone or with a strain, whose stiffness was taken from the learned potential. So only distortions with this cell's period were tried. Force constants are by central differences: along all 69 directions in PBEsol, and along the soft and polar ones (16 in r²SCAN+rVV10 and 18 in the LDA) in the others, with PBEsol's between the rest. Optical permittivities and Born charges are by perturbation theory, which VASP doesn't have for meta-GGAs. So each permittivity that is labelled r²SCAN+rVV10 has that functional's structure and forces, but PBEsol's optical part and Born charges on that structure. For fields of 1 MV/cm, the atoms are relaxed at fixed strain under the field's forces on their zero-field Born charges, with the symmetry that the field leaves. Gaps are on a finer mesh through Γ. A hybrid's is for the r²SCAN+rVV10 structure, as PBEsol's gap there plus the hybrid's change from it on a coarse mesh. The dielectric-dependent hybrid is PBE0 with its share of exact exchange set to 1 over PBEsol's mean optical permittivity there.", "definitions": "Permittivities are relative and at fixed strain, for one domain with classical ions at 0 K, and have no part from moving walls, hopping defects or carriers. a, b and c are the conventional axes of the ideal anatase structure, as this cell deforms them. Where it shears them, values along a, b and c are along the three perpendicular directions that lie nearest to them. A mean is a third of the trace. A numerical range is for every force constant being 0.1 eV/Å² stiffer or softer, and a permittivity is given as over a value where a direction that carries a dipole is too flat to resolve. The permittivity between two fields is the change in electric displacement over the change in field, each applied to the relaxed cell. An axis's soft mode is the lowest transverse vibration that gives at least a tenth of the ions' permittivity along it, or else the one that gives most. Where several give about a tenth, a slight change in the forces can change which that is. A negative frequency is an imaginary one. A polar distortion is one that allows a polarisation which the ions on their ideal sites wouldn't, and may be only a dopant's off-centring. Shifts are from the nearest ideal sites, less the anions' mean shift. Their polarisation has no part from the electrons, and includes that of the atoms that move around a dopant or vacancy, which isn't ferroelectricity. Space groups hold within 0.012 Å, and coordinations are Hoppe's effective ones. A cell's framework is the bonds of the cations on Ti's sites, up to 1.3 times each one's mean length. The cell counts as its phase while it keeps most of the ideal framework's bonds, gains few others, and keeps roughly its shape, so it may be tilted, distorted, or rebuilt around a dopant.", "known_errors": ["Against measurements, where the first method is judged by marks that were set beforehand. In these checks alone, a cell with any polar distortion counts as having a 1/ε of 0, since none of the measured crystals is ferroelectric.", "1/ε of rutile, anatase, SnO₂ and GeO₂ at room temperature, in r²SCAN+rVV10, PBEsol and the LDA: 7 values are off by a mean 27%, 31% and 21%, or with signs −23%, −31% and −19% (mark 20%). That misses.", "1/ε of rutile, titanates and BaZrO₃ under 50 K, in r²SCAN+rVV10, PBEsol and the LDA: 6 values are off by a mean 32%, 49% and 31%, or with signs −27%, −49% and −2.7% (mark 20%). That misses.", "1/ε between undoped oxides or their axes, in r²SCAN+rVV10, PBEsol and the LDA: 20 changes are off by 23%, 24% and 26% of their mean size (mark 50%); the sign is right in 20, 20 and 20 of 20 (mark 80%). That passes. Scored again afterwards, with each polar cell's own permittivity: 20 changes are off by 24%, 26% and 26% of their mean size; the sign is right in 20, 19 and 20 of 20.", "1/ε with doping or alloying, in rutile, perovskites and MgO, where Al in rutile has only a sign, in r²SCAN+rVV10, PBEsol and the LDA: 7 changes are off by 132%, 122% and 136% of their mean size (mark 50%); the sign is right in 8, 5 and 7 of 10 (mark 80%). That misses. Scored again afterwards, with each polar cell's own permittivity: 7 changes are off by 62%, 72% and 63% of their mean size; the sign is right in 8, 6 and 7 of 10.", "SrTiO₃'s permittivity between ±1 MV/cm at room temperature, from a fit that is probably extrapolated, and which of two directions in rutile a field lowers more, in r²SCAN+rVV10, PBEsol and the LDA: 1 value is off by 39%, 54% and 17%, or with signs 39%, 54% and 17% (mark 30%); the sign is right in 1, 1 and 1 of 1 (mark 100%). That misses.", "Undoped oxides' soft modes at room temperature, in r²SCAN+rVV10, PBEsol and the LDA: 11 values are off by a mean 17%, 27% and 15%, or with signs −14%, −27% and −9% (mark 15%). That misses.", "Undoped oxides' lattice constants at room temperature, in r²SCAN+rVV10, PBEsol and the LDA: 12 values are off by a mean 0.2%, 0.3% and 1.2%, or with signs −0.2%, −0.3% and −1.2% (mark 0.5%). That passes.", "Undoped oxides' optical permittivity, which for the first method is PBEsol's on its structure, in r²SCAN+rVV10, PBEsol and the LDA: 7 values are off by a mean 15%, 16% and 15%, or with signs 15%, 16% and 15% (mark 10%). That misses.", "Undoped oxides' gaps, mostly optical ones, in HSE06, the dielectric-dependent hybrid, r²SCAN+rVV10, PBEsol and the LDA: 18 values are off by a mean 8%, 6%, 29%, 42% and 40%, or with signs −2.6%, 3.0%, −29%, −42% and −40% (mark 10%); 11 changes are off by 38%, 20%, 38%, 48% and 43% of their mean size (mark 50%); the sign is right in 10, 11, 10, 9 and 10 of 11 (mark 80%). That passes.", "A ferroelectric cell's permittivity is that of one frozen domain. So a dopant or strain that makes it more polar can lower it here, and yet raise it at room temperature, by bringing the Curie point nearer. No such permittivity has a check against measurements.", "A finer k-mesh moved a soft mode's force constant by up to 0.1 eV/Å² in rutile, anatase and SrTiO₃, which is about 3% of a permittivity of 100, and 30% of one of 1,000. Equivalent axes can differ by as much. Four cases were repeated whole on finer meshes, which moved their gaps by under 1%.", "In the first 63 repeats in Quantum ESPRESSO, with other potentials, PBEsol's 1/ε differed by a median 3%. Soft crystals differed more: KTaO₃'s permittivity was about 330 here and 2,500 there, and BaO's 109 and 75.", "A doped cell is one arrangement, and not an average over them. So the arrangement, and the cell's shape, can decide the sign of a change, and of a trend with the share.", "The learned potential slightly favours polar forms. Of the first 135 cells that were searched again from another seed, two ended lower, by 1 and 4 meV per formula unit. "], "doubts": ["Some of these results are doubtful; see the notes after them."], "static_permittivity_along_a_b_c": {"r²SCAN+rVV10": [74.5, 65.2, 20.2], "PBEsol": [104, 103, 21.1], "LDA": [58.7, 57.3, 20.0]}, "mean_static_permittivity": {"r²SCAN+rVV10": 53.3, "PBEsol": 75.9, "LDA": 45.3}, "optical_permittivity_along_a_b_c": {"PBEsol on the r²SCAN+rVV10 structure": [5.96, 5.98, 5.41], "PBEsol": [5.94, 5.98, 5.41], "LDA": [5.98, 6.0, 5.43]}, "along a (the most polarisable axis in PBEsol)": {"static_permittivity's_numerical_range": {"r²SCAN+rVV10": [70.7, 79.8], "PBEsol": [94.2, 120], "LDA": [56.7, 61.4]}, "permittivity_between_fields_of_±1_MV_per_cm": {"r²SCAN+rVV10": 65.1, "PBEsol": 74.3, "LDA": 55.4}, "polarisation_gained_in_each_field_uC_per_cm2": {"r²SCAN+rVV10": [5.52, 5.83], "PBEsol": [6.36, 6.62], "LDA": [4.76, 4.87]}, "energy_stored_in_each_field_J_per_cm3": {"r²SCAN+rVV10": [2.57, 2.71], "PBEsol": [2.77, 2.89], "LDA": [2.29, 2.36]}}, "soft_mode_along_a_b_c_per_cm": {"r²SCAN+rVV10": [51, 94, 319], "PBEsol": [44, 50, 307], "LDA": [129, 97, 329]}, "its_share_of_the_ions'_permittivity": {"r²SCAN+rVV10": [0.18, 0.22, 0.1], "PBEsol": [0.32, 0.32, 0.15], "LDA": [0.26, 0.12, 0.31]}, "the_cell's_lowest_and_highest_optical_vibration_per_cm": {"PBEsol": [44, 877]}, "gap_eV": {"r²SCAN+rVV10": 2.56, "PBEsol": 2.16, "LDA": 2.13, "HSE06": 3.69, "dielectric-dependent hybrid": 3.72}, "dielectric-dependent_hybrid's_share_of_exact_exchange": 0.173, "space_group": {"r²SCAN+rVV10": "Cm, whose arrangement is itself polar", "PBEsol": "Cm, whose arrangement is itself polar", "LDA": "Cm, whose arrangement is itself polar"}, "a_b_c_A": {"r²SCAN+rVV10": [3.813, 3.807, 9.724], "PBEsol": [3.812, 3.804, 9.771], "LDA": [3.783, 3.775, 9.687]}, "angles_deg": {"r²SCAN+rVV10": [90.0, 90.1, 90.0], "PBEsol": [90.0, 90.1, 90.0], "LDA": [90.0, 90.1, 90.0]}, "volume_per_formula_unit_A3": {"r²SCAN+rVV10": 35.29, "PBEsol": 35.41, "LDA": 34.59}, "mean_polar_shift_of_Ti_along_a_b_c_A": {"r²SCAN+rVV10": [0.013, 0.0, 0.028], "PBEsol": [0.013, 0.0, 0.028], "LDA": [0.012, 0.0, 0.028]}, "polarisation_of_the_ions'_shifts_by_formal_charges_uC_per_cm2": {"r²SCAN+rVV10": 2.4, "PBEsol": 2.5, "LDA": 2.5}, "what_explains_them_in_r²SCAN+rVV10": {"by_element": {"Ta": {"mean_bond_A": 1.97, "shortest_bond_A": 1.916, "coordination": 5.9, "largest_shift_A": 0.06, "mean_PBEsol_born_charge_along_a_b_c_e": [6.51, 6.45, 6.69]}, "Ti": {"mean_bond_A": 1.948, "shortest_bond_A": 1.862, "coordination": 5.9, "largest_shift_A": 0.09, "mean_PBEsol_born_charge_along_a_b_c_e": [6.57, 6.61, 5.29]}, "Mg": {"mean_bond_A": 2.037, "shortest_bond_A": 1.985, "coordination": 5.8, "largest_shift_A": 0.04, "mean_PBEsol_born_charge_along_a_b_c_e": [2.34, 2.33, 2.47]}, "O": {"largest_shift_A": 0.15, "mean_PBEsol_born_charge_along_a_b_c_e": [-3.01, -3.02, -2.64]}}, "framework's_bonds": {"ideal": 48, "lost": 0, "new": 0}, "valence_edge": {"over_the_mean_potential_at_the_oxygen_cores_eV": 122.27, "elements'_shares": {"O": 0.97}}, "conduction_edge": {"over_the_mean_potential_at_the_oxygen_cores_eV": 124.83, "elements'_shares": {"Ti": 0.9, "Ta": 0.07}}}, "changes": {"from": "anatase TiO₂, stress-free", "1000 over the mean static permittivity": {"r²SCAN+rVV10": -2.2, "PBEsol": -6.1, "LDA": -0.3, "methods_agree_on_the_sign": "too close to tell"}, "the permittivity between fields of ±1 MV/cm along the most polarisable axis": {"r²SCAN+rVV10": 7.8, "PBEsol": 11.7, "LDA": 2.3, "methods_agree_on_the_sign": "yes"}, "the gap, in eV": {"r²SCAN+rVV10": 0.01, "PBEsol": 0.02, "LDA": 0.02, "HSE06": 0.0, "dielectric-dependent hybrid": 0.22, "methods_agree_on_the_sign": "too close to tell"}}, "r²SCAN+rVV10_structure": {"cell_A": [[3.813, 3.807, -0.003], [3.813, -3.807, -0.003], [0.006, 0.0, -9.724]], "fractional_positions": {"Ta": "0.9939 0.4939 0.4958; 0.2518 0.7518 0.7565", "Ti": "0.5031 0.0031 0.4983; 0.2559 0.2467 0.2424; 0.9931 0.0094 0.0021; 0.7467 0.7559 0.2424; 0.5094 0.4931 0.0021", "Mg": "0.7468 0.2468 0.7542", "O": "0.0012 0.5012 0.2888; 0.0044 0.5044 0.7006; 0.0017 0.9954 0.8031; 0.5003 0.0003 0.2896; 0.2523 0.2500 0.0454; 0.2509 0.2469 0.4534; 0.4935 0.9935 0.6976; 0.0010 0.0005 0.2096; 0.2497 0.7497 0.5372; 0.2524 0.7524 0.9637; 0.4954 0.5017 0.8031; 0.7468 0.2468 0.5318; 0.7500 0.7523 0.0454; 0.7469 0.7509 0.4534; 0.7521 0.2521 0.9737; 0.5005 0.5010 0.2096"}}, "notes_on_the_results": {"doubts": ["In r²SCAN+rVV10 and PBEsol the cell is polar, so its permittivity may be a frozen ferroelectric's, and far from that at room temperature."]}, "run_times": ["a search with the learned potential PET-MAD (24 atoms): 116 s on 16 vCPUs (AMD EPYC).", "a search with the learned potential PET-MAD (24 atoms): 109 s on 32 vCPUs (Intel Xeon).", "PBEsol relaxation in VASP, 4 runs (24 atoms): 172 to 527 s each on 16 vCPUs (AMD EPYC, Intel Xeon).", "PBEsol forces on displaced atoms in VASP, 4 runs (24 atoms): 677 to 986 s each on 16 vCPUs (AMD EPYC, Intel Xeon).", "r²SCAN+rVV10 relaxation in VASP (24 atoms): 708 s on 16 vCPUs (Intel Xeon).", "PBEsol permittivity and Born charges by perturbation theory in VASP, 2 runs (24 atoms): 619 to 641 s each on 16 vCPUs (AMD EPYC).", "r²SCAN+rVV10 forces on displaced atoms in VASP, 3 runs (24 atoms): 776 to 1,090 s each on 16 vCPUs (AMD EPYC, Intel Xeon).", "r²SCAN+rVV10 relaxation under constant forces in VASP, 2 runs (24 atoms): 1,011 to 1,089 s each on 16 vCPUs (AMD EPYC).", "r²SCAN+rVV10 levels on a fine mesh in VASP (24 atoms): 478 s on 16 vCPUs (Intel Xeon).", "PBEsol relaxation under constant forces in VASP, 2 runs (24 atoms): 197 to 215 s each on 16 vCPUs (AMD EPYC, Intel Xeon).", "PBEsol levels on a fine mesh in VASP, 2 runs (24 atoms): 366 to 627 s each on 16 vCPUs (AMD EPYC, Intel Xeon).", "LDA relaxation in VASP (24 atoms): 515 s on 16 vCPUs (AMD EPYC).", "LDA forces on displaced atoms in VASP, 3 runs (24 atoms): 117 to 825 s each on 16 vCPUs (AMD EPYC).", "LDA permittivity and Born charges by perturbation theory in VASP (24 atoms): 538 s on 16 vCPUs (AMD EPYC).", "LDA relaxation under constant forces in VASP, 2 runs (24 atoms): 166 to 472 s each on 16 vCPUs (AMD EPYC).", "LDA levels on a fine mesh in VASP (24 atoms): 343 s on 16 vCPUs (AMD EPYC).", "HSE06 single point in VASP (24 atoms): 733 s on 32 vCPUs (Intel Xeon).", "dielectric-dependent hybrid single point in VASP (24 atoms): 737 s on 32 vCPUs (Intel Xeon)."]}